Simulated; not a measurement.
{"property": "binding energies and charge levels of a defect pair", "host": "SiGe, ordered as zinc blende (the real alloy is random)", "formula": "SiGe", "space_group": "F-43m", "defect": "B on a site of Ge next to P on a site of Si", "symbol": "B_Ge–P_Si", "method": "The defects' values and the gaps are calculated by DFT, and not measured. The main ones are the hybrid HSE06's, with r²SCAN's beside them where those were obtained. The program is the DFT code, a plane-wave PAW code, at 420 eV, with one mean-value k-point in each supercell. In every functional the cell is held at r²SCAN's lattice, and the host's sites and the distances between them are r²SCAN's. At each charge r²SCAN relaxed many starts in the small cell (sites, bonds made or broken, spins and random moves), and the best of those in the main cell. HSE06 then relaxed the best few at the charges that might be stable, with further starts where a carrier might settle on one atom. In the main cell the lowest states' energies add r²SCAN's change from that k-point to a 2×2×2 mesh. Charged cells have Kumagai and Oba's correction (Phys. Rev. B 89, 195205), by our own code, with the static permittivity. Band edges are the perfect crystal's in the same functional, a hybrid's from a coarse mesh plus r²SCAN's change to a fine one, and they aren't shifted to the measured gap. As a check of the size, r²SCAN's lowest structures were relaxed again in the large cell. There is no spin–orbit coupling, dispersion term or vibrational energy. Each run's spin is collinear and fixed. Open shells with no net spin were tried only on dangling bonds in a covalent crystal, or where some moments had turned over by themselves. Holes on separate anions were mostly tried only with parallel spins, so their net spin is undecided.", "known_error": "Against 60 measured levels of pairs, most of them in Si and none a deep one in an oxide, this method's HSE06 missed by 0.09 eV on average and by at most 0.42, so close levels or spins may be in the wrong order, and 14 of the 60 came out metastable or at or beyond a band's edge. Against 18 measured binding energies HSE06 missed by 0.21 eV on average and by at most 0.74, nearly always binding too strongly. Other functionals' values weren't checked against measurements. Levels in wide-gap oxides and nitrides are probably less sure, since they move with the share of exact exchange. The large cell moved about 95% of r²SCAN's levels and bindings by 0.09 eV or less, though it tends to move a layered host's further. Searching 61 defects again, with three times the random moves, found a lower state in HSE06 for 5 of them, by 0.2 to 0.5 eV, and at 7 of 183 stable charges.", "definitions": "The two parts are nearest neighbours of their kinds of site, and an interstitial lies beside its partner or on an atom beside it. A binding energy is the separate parts' energy less the pair's, so it's positive where they attract. At a fixed charge the parts share it in the cheapest way that their counted states allow, which may leave a hole (h⁺) or an electron (e⁻) to the crystal. At a given Fermi level each has its own stable charge, and electrons come and go at that level. A neutral defect is the lowest of its neutral state and its charged ones with their carriers given to the crystal, at the band's edge or self-trapped. Each charge has the lowest sites, shape and spin that were found for it, so a level may join states on unlike sites. Levels are thermodynamic. Stable charges, structures and unlabelled values are HSE06's. A level at or just beyond an edge is of a localised state, and may lie inside the real gap, above all where HSE06's is too narrow. Another functional's values are for the same charges, from its own valence band, and may lie outside its own gap. They're left out where no such state was obtained in it, or its lowest isn't counted. A state isn't counted if a carrier has over 30% of its weight spread on the far half of the atoms, so shallow, hydrogen-like levels are missing, and such a donor or acceptor shows as charged across the gap. Nor is one in which the host breaks down at an extreme charge, by joining its anions with more holes than the parts bring or by further atoms leaving their sites, though most that have a milder charge's shape do count, as do most pairs with v_O at +2. Such states weren't searched in full. A state's energy is its cell's less the perfect cell's, with its electrons exchanged at the valence band's top and no reservoir for its atoms. Its nearest atoms are in Å from its middle. An atom's moment is the spin in its share of the cell, which can be a neighbour's dangling bond's. A small v is a vacancy.", "notes_with_values_in_HSE06_unless_they_name_another_method": ["Some of these results are doubtful; see the notes after them."], "band_gap_eV": {"HSE06": 1.1, "r2SCAN": 0.77}, "binding_energies": {"at_fixed_charge": [{"reaction": "B_Ge(-1) + P_Si(+1) → B_Ge–P_Si(0)", "binding_eV": {"HSE06": 0.23, "r2SCAN": 0.23, "r2SCAN_in_the_large_cell": 0.23}}], "by_fermi_level_in_HSE06": [{"fermi_level": "the valence band's top", "reaction": "B_Ge(-1) + P_Si(+1) → B_Ge–P_Si(0)", "binding_eV": {"HSE06": 0.23}}, {"fermi_level": "mid-gap", "reaction": "B_Ge(-1) + P_Si(+1) → B_Ge–P_Si(0)", "binding_eV": {"HSE06": 0.23}}, {"fermi_level": "the conduction band's bottom", "reaction": "B_Ge(-1) + P_Si(+1) → B_Ge–P_Si(0)", "binding_eV": {"HSE06": 0.23}}], "between_neutral_defects_in_HSE06": {"binding_eV": {"HSE06": 1.32}, "with_their_carriers_in_the_crystal": ["B_Ge(-1)", "P_Si(+1)"]}, "further_apart_in_r2SCAN": {"charge": 0, "about": "Some pairings beyond nearest neighbours, on the nearest pair's kinds of site, each relaxed once at its spin, with no search. A negative energy means that it's bound more strongly.", "pairings": [{"sites_apart_Å": 4.6, "energy_above_the_nearest_pair_eV": {"r2SCAN": -0.05}}]}}, "stable_charges_in_HSE06": [0], "charge_transition_levels": [], "parts_alone": {"B_Ge": {"stable_charges_in_HSE06": [-1], "charge_transition_levels": []}, "P_Si": {"stable_charges_in_HSE06": [1], "charge_transition_levels": []}}, "states": [{"method": "HSE06, with r²SCAN's change to the finer mesh in its energy", "charge": 0, "stable_for_fermi_levels_eV": [0.0, 1.1], "net_spin_μB": 0, "structure": "One P lies on a 4-fold site of Si, with 1 B at 2.07 Å and 3 Ge at 2.43 Å. One B lies on a 4-fold site of Ge, with 1 P at 2.07 Å and 3 Si at 2.11 Å. Those two atoms are 2.07 Å apart.", "energy_eV": {"HSE06": 4020.493}, "of_which_Kumagai_Oba_correction_eV": 0, "nearest_atoms": ["P 0.60 -0.60 -0.60", "B -0.60 0.60 0.60", "Si 0.59 1.83 1.83", "Si -1.83 -0.59 1.83", "Si -1.83 1.83 -0.59", "Ge 2.08 0.63 -2.08", "Ge -0.63 -2.08 -2.08", "Ge 2.08 -2.08 0.63"]}], "search": {"charges_tried": [-2, -1, 0, 1, 2], "r2SCAN_relaxations_in_the_small_cell": 189, "r2SCAN_relaxations_in_the_main_cell": 8, "HSE06_relaxations": 1}, "host_crystal": {"lattice": "relaxed in r²SCAN", "primitive_cell_Å": ["2.7725 -2.7725 0.0000", "-2.7725 0.0000 -2.7724", "2.7725 2.7725 0.0000"], "atoms_Å": ["Ge 2.7725 2.7725 0.0000", "Si 1.3863 -1.3863 -1.3862"], "static_permittivity_in_r2SCAN_xx_yy_zz": [13.0, 13.0, 13.0], "supercells": {"small": {"atoms": 64, "nearest_image_Å": 11.1}, "main": {"atoms": 216, "nearest_image_Å": 16.6, "matrix": [[3, 6, 3], [3, 0, 3], [3, 0, -3]], "k_point": [0.23, -0.23, -0.25]}, "large": {"atoms": 512, "nearest_image_Å": 22.2}}}, "notes_on_the_results": {"notes_with_values_in_HSE06_unless_they_name_another_method": ["P_Si(+1) is metastable: in r²SCAN the same atoms are 0.15 eV lower as another defect, which isn't counted and wasn't itself searched. There: One P lies on a 4-fold site of Ge, with 3 Si at 2.35 Å and 1 Ge at 2.43 Å. One Ge lies on a 4-fold site of Si, with 1 P at 2.43 Å and 3 Ge at 2.45 to 2.46 Å. Those two atoms are 2.43 Å apart."]}, "run_times": ["search of many r²SCAN relaxations, four at a time, in the small cell, 9 runs (64 atoms): 462 to 1,418 s each on 16 vCPUs (AMD EPYC).", "r²SCAN relaxation, in the main cell, 10 runs: 5 to 8 s each on one H100.", "HSE06 band edges, in the primitive cell (2 atoms): 12 s on 32 vCPUs (AMD EPYC).", "r²SCAN band edges, in the primitive cell, 2 runs (2 atoms): 7 to 19 s each on 32 vCPUs (AMD EPYC).", "HSE06 relaxation, in the main cell, 2 runs: 10 to 12 s each on one H100.", "r²SCAN single point, in the main cell on 2×2×2 k-points, 4 runs: 7 s each on one H100.", "r²SCAN single point, in the main cell: 5 s on one H100.", "r²SCAN relaxation, in the large cell, 2 runs: 13 to 16 s each on one H100."]}